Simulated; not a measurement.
{"formula": "Li4MoBr6F", "space_group": "F-43m", "property": "orbital make-up of the electronic states", "method": {"name": "r²SCAN+U+rVV10 (U = 2.7 eV on Mo), with Löwdin's projections of the states", "program": "our DFT code", "known_error": "In our tests on eleven compounds of Cr to Ni, VASP's U, which acts on other orbitals than our DFT code's, gave the d states 1 to 9 points more of the valence edge, in one made the lowest empty state another band's, and moved the d states' centre up by up to 0.4 eV and the anion's p down by up to 0.6 in the five where those were compared, while another choice of orbitals often changes a share by 10 to 60% of itself."}, "notes": ["Our DFT code projects the states on free atoms' orbitals, made orthogonal by Löwdin's method, and our own script averages over energy, so counts and shares are approximate.", "A shell's centre is the mean energy of the middle 80% of its filled states, over all its element's atoms, and its marks are the means around their 10% and 90% points. Its count includes its share of the bonds, so a formally empty shell has one too.", "What a shell has below the lowest energy that is counted, as in the 2s bands of N, O and F, is left out, so its count can be short.", "Energies are from the valence-band top, and states are counted down to −12 eV. A shell may have gaps between its marks, so its centre is a mean and needn't be a level. Weight in a distant band can pull a mark far out, and the centre too.", "The U lowers the filled states of the shell that it acts on and raises the empty ones, so these figures depend on its size.", "The shares of the highest filled and the lowest empty state are means over any states that are degenerate with them. Those within 0.3 eV can differ, since a flatter band nearby can outweigh that state.", "The rest of the states lies in shells that aren't named, such as most elements' outer s, or in no orbital, as between the atoms. Most metals' empty p shells aren't projected on, so their neighbours' counts and shares take in part of that weight.", "These states are calculated without spin–orbit coupling, which would split Br 4p.", "The remaining notes are on the crystal's structure and ground state.", "r²SCAN+U+rVV10 can choose the wrong magnetic order, or give one to a crystal that really has none."], "caution": "The crystal's structure or ground state is in some doubt; see the notes after the results.", "values": {"filled_shells": {"Mo 4d": {"electrons_per_atom": 4.4, "centre_eV": -2.39, "lower_mark_eV": -3.6, "upper_mark_eV": -0.3}, "Br 4p": {"electrons_per_atom": 5.5, "centre_eV": -1.76, "lower_mark_eV": -3.3, "upper_mark_eV": -0.5}, "F 2p": {"electrons_per_atom": 5.9, "centre_eV": -4.75, "lower_mark_eV": -4.8, "upper_mark_eV": -4.6}}, "shares_within_0.3_eV_of_the_valence_band_top_percent": {"Br 4p": 71, "Mo 4d": 28, "the rest": 1}, "shares_within_0.3_eV_of_the_conduction_band_bottom_percent": {"Mo 4d": 59, "Br 4p": 27, "the rest": 14}, "shares_of_the_highest_filled_state_percent": {"Br 4p": 65, "Mo 4d": 34, "the rest": 1}, "shares_of_the_lowest_empty_state_percent": {"Mo 4d": 61, "Br 4p": 23, "the rest": 16}}, "structure": {"cell": {"a": 10.737}, "sites": [["Li", "16e", 0.3516, 0.3516, 0.3516], ["Mo", "4a", 0, 0, 0], ["Br", "24f", 0.2436, 0, 0], ["F", "4c", 0.25, 0.25, 0.25]], "relaxed_in": "r²SCAN+U+rVV10 (U = 2.7 eV on Mo)", "starting_structure": "a calculated one, made by putting other elements into a structure from the Materials Project or the Crystallography Open Database and relaxing it with the learned potential PET-OMat"}, "ground_state": {"method": "r²SCAN+U+rVV10", "program": "our DFT code", "energy_above_hull_meV_per_atom": 73, "magnetic_order": "antiferromagnetic"}, "notes_on_the_results": {"notes": ["The remaining notes are on the crystal's structure and ground state.", "The gap in r²SCAN+U+rVV10 may be too narrow, but a U on Mo or W can also open a gap in a crystal that is really a metal."]}, "run_times": {"this_property": ["Our DFT code, r²SCAN+U+rVV10 single point with density of states (24 atoms, 48 k-points, 384-point k-mesh for the density of states, spin-polarised): 1.7 min on 16 vCPUs (Intel Xeon)."]}}